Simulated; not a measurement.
{"formula": "KPdCl3", "space_group": "C2/m", "property": "Bader charges", "method": {"name": "r²SCAN+rVV10, with Bader's analysis of the density", "program": "our DFT code", "known_error": "In our tests on over 100 crystals, our DFT code's and VASP's mean charges of an element differed by 0.01 e in the median, and by about 0.3 e at most, in perchlorates, where our DFT code's match a calculation with all the electrons."}, "notes": ["Sites are numbered by element in the order of the structure's list, and are given only where an element's atoms differ by 0.05 e or more.", "A Bader charge is not an oxidation state: in a salt it's usually smaller, and in an alloy it also counts how the atoms share the space.", "Our own script averages the atoms' charges, and gives any maximum of the density on a bond between two like atoms of a non-metal or metalloid to those atoms.", "The remaining notes are on the crystal's structure and ground state.", "In our tests on compounds of Rh, Ir, Pd, Pt or Au with oxygen or a halogen, the gap in r²SCAN+rVV10 was typically 30 to 50% narrower than HSE06's, which may itself be too wide."], "structure": {"cell": {"a": 11.404, "b": 10.179, "c": 5.052, "beta": 101.85}, "sites": [["K", "4i", 0.1335, 0, 0.7877], ["Pd", "4g", 0, 0.3339, 0], ["Cl", "4i", 0.3982, 0, 0.7302], ["Cl", "8j", 0.1124, 0.1784, 0.2659]], "relaxed_in": "r²SCAN+rVV10", "starting_structure": "a calculated one from the Alexandria database"}, "values": {"mean_charges_e": {"K": 0.87, "Pd": 0.67, "Cl": -0.51}, "charges_of_unlike_sites_e": {"Cl1": -0.41, "Cl2": -0.56}, "mean_basin_volumes_Å3": {"K": 21.2, "Pd": 22.9, "Cl": 31.5}}, "ground_state": {"method": "r²SCAN+rVV10", "program": "our DFT code", "energy_above_hull_meV_per_atom": 76, "magnetic_order": "none"}, "notes_on_the_results": {"notes": ["The basins leave out 3% of the cell, where the density is under 0.001 electrons per bohr³.", "The remaining notes are on the crystal's structure and ground state.", "Another structure of this formula, one built by analogy in space group Ibam, lies 30 meV per atom below the crystal."]}, "run_times": {"this_property": ["Our DFT code, r²SCAN+rVV10 single point with Bader charges (10 atoms, 144 k-points): 6 s on 16 vCPUs (Intel Xeon)."]}}